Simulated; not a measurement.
{"formula": "C2H10N2Nd2O16S4", "space_group": "P-1", "property": "infrared spectrum", "method": {"name": "r²SCAN+rVV10, from the harmonic vibrations at Γ and the Born charges, with the response to a field in r²SCAN", "program": "our DFT code", "known_error": "In our tests of r²SCAN on 200 measured infrared and Raman lines of 41 crystals, half of the frequencies were within 1.6% and nine in ten within 7%, soft ones worst, but no intensity was compared with a measurement; none of those tests used our PAW files with 4f in the core."}, "notes": ["By symmetry, the optical modes are 54Ag, seen in Raman spectra alone; and 51Au, seen in infrared spectra alone.", "Only a few kinds of bond are examined in naming a mode's motion, so it may also stretch others.", "The lines are at their harmonic, transverse frequencies. Stability away from Γ wasn't calculated. Intensities are areas, averaged over directions and for a mole of the formula as it's written. A relative one has the largest as 100, and is null where symmetry forbids the line. Only the main shares of the kinetic energy are given.", "Harmonic stretches of bonds to H lie several per cent above the real ones.", "The remaining notes are on the crystal's structure and ground state.", "Nd is calculated as trivalent, with its 4f electrons held in the core, so their moment and levels are left out. Its PAW file is pslibrary's, regenerated with an added f projector that was set by agreement with VASP.", "The gap in r²SCAN+rVV10 is usually too narrow, but the 4f levels that are left out, above all Pr's and Tb's, can really lie inside a wide gap, and make the real one narrower still."], "caution": "Some of these results are doubtful; see the notes after them.", "values": {"infrared_active_lines": 51, "strongest_line_cm-1": 3198, "its_intensity_km_per_mol": 2376, "total_intensity_km_per_mol": 21752, "highest_polar_longitudinal_frequency_cm-1": 3366, "lines": [{"frequency_cm-1": 83, "symmetry": "Au", "relative_intensity": 0, "raman_active": false, "kinetic_energy": "O 30%, N 22%, C 21%"}, {"frequency_cm-1": 87, "symmetry": "Ag", "relative_intensity": null, "raman_active": true, "kinetic_energy": "O 28%, Nd 24%, N 16%"}, {"frequency_cm-1": 93, "symmetry": "Ag", "relative_intensity": null, "raman_active": true, "kinetic_energy": "O 46%, Nd 33%, S 21%", "motion": "shifts SO₄ groups"}, {"frequency_cm-1": 94, "symmetry": "Au", "relative_intensity": 0, "raman_active": false, "kinetic_energy": "O 61%"}, {"frequency_cm-1": 105, "symmetry": "Ag", "relative_intensity": null, "raman_active": true, "kinetic_energy": "O 45%, Nd 37%"}, {"frequency_cm-1": 110, "symmetry": "Ag", "relative_intensity": null, "raman_active": true, "kinetic_energy": "O 73%"}, {"frequency_cm-1": 111, "symmetry": "Au", "relative_intensity": 7, "raman_active": false, "kinetic_energy": "O 57%"}, {"frequency_cm-1": 119, "symmetry": "Au", "relative_intensity": 2, "raman_active": false, "kinetic_energy": "O 72%"}, {"frequency_cm-1": 123, "symmetry": "Au", "relative_intensity": 0, "raman_active": false, "kinetic_energy": "O 67%"}, {"frequency_cm-1": 123, "symmetry": "Ag", "relative_intensity": null, "raman_active": true, "kinetic_energy": "O 65%, Nd 16%"}, {"frequency_cm-1": 128, "symmetry": "Ag", "relative_intensity": null, "raman_active": true, "kinetic_energy": "O 44%, Nd 35%"}, {"frequency_cm-1": 131, "symmetry": "Ag", "relative_intensity": null, "raman_active": true, "kinetic_energy": "O 40%, Nd 30%"}, {"frequency_cm-1": 137, "symmetry": "Au", "relative_intensity": 3, "raman_active": false, "kinetic_energy": "C 46%, O 28%, H 16%"}, {"frequency_cm-1": 145, "symmetry": "Ag", "relative_intensity": null, "raman_active": true, "kinetic_energy": "O 68%"}, {"frequency_cm-1": 151, "symmetry": "Au", "relative_intensity": 8, "raman_active": false, "kinetic_energy": "O 43%, C 20%"}, {"frequency_cm-1": 154, "symmetry": "Ag", "relative_intensity": null, "raman_active": true, "kinetic_energy": "O 49%, Nd 19%, S 15%"}, {"frequency_cm-1": 162, "symmetry": "Ag", "relative_intensity": null, "raman_active": true, "kinetic_energy": "O 59%, Nd 24%"}, {"frequency_cm-1": 169, "symmetry": "Au", "relative_intensity": 5, "raman_active": false, "kinetic_energy": "O 69%, Nd 17%"}, {"frequency_cm-1": 172, "symmetry": "Ag", "relative_intensity": null, "raman_active": true, "kinetic_energy": "H 29%, N 29%, O 18%", "motion": "turns C₂H₁₀N₂ groups"}, {"frequency_cm-1": 178, "symmetry": "Au", "relative_intensity": 3, "raman_active": false, "kinetic_energy": "O 63%, S 21%", "motion": "shifts SO₄ groups"}, {"frequency_cm-1": 189, "symmetry": "Au", "relative_intensity": 14, "raman_active": false, "kinetic_energy": "O 46%, Nd 18%"}, {"frequency_cm-1": 191, "symmetry": "Ag", "relative_intensity": null, "raman_active": true, "kinetic_energy": "O 64%, S 18%"}, {"frequency_cm-1": 195, "symmetry": "Au", "relative_intensity": 9, "raman_active": false, "kinetic_energy": "O 44%, S 17%"}, {"frequency_cm-1": 205, "symmetry": "Ag", "relative_intensity": null, "raman_active": true, "kinetic_energy": "O 40%, N 30%"}, {"frequency_cm-1": 208, "symmetry": "Au", "relative_intensity": 16, "raman_active": false, "kinetic_energy": "O 54%, Nd 33%"}, {"frequency_cm-1": 210, "symmetry": "Ag", "relative_intensity": null, "raman_active": true, "kinetic_energy": "O 63%, S 19%"}, {"frequency_cm-1": 213, "symmetry": "Ag", "relative_intensity": null, "raman_active": true, "kinetic_energy": "O 55%, Nd 24%, S 18%", "motion": "shifts SO₄ groups"}, {"frequency_cm-1": 220, "symmetry": "Au", "relative_intensity": 4, "raman_active": false, "kinetic_energy": "O 80%", "motion": "turns SO₄ groups"}, {"frequency_cm-1": 235, "symmetry": "Ag", "relative_intensity": null, "raman_active": true, "kinetic_energy": "O 92%", "motion": "turns SO₄ groups"}, {"frequency_cm-1": 239, "symmetry": "Au", "relative_intensity": 12, "raman_active": false, "kinetic_energy": "O 34%, H 20%, N 20%"}, {"frequency_cm-1": 242, "symmetry": "Ag", "relative_intensity": null, "raman_active": true, "kinetic_energy": "O 58%, S 17%, N 16%"}, {"frequency_cm-1": 257, "symmetry": "Au", "relative_intensity": 16, "raman_active": false, "kinetic_energy": "O 54%, Nd 20%", "motion": "stretches Nd–O"}, {"frequency_cm-1": 281, "symmetry": "Au", "relative_intensity": 4, "raman_active": false, "kinetic_energy": "O 87%", "motion": "turns SO₄ groups"}, {"frequency_cm-1": 285, "symmetry": "Ag", "relative_intensity": null, "raman_active": true, "kinetic_energy": "O 95%", "motion": "turns SO₄ groups"}, {"frequency_cm-1": 298, "symmetry": "Au", "relative_intensity": 8, "raman_active": false, "kinetic_energy": "H 36%, N 35%", "motion": "bends C₂H₁₀N₂ groups"}, {"frequency_cm-1": 381, "symmetry": "Ag", "relative_intensity": null, "raman_active": true, "kinetic_energy": "H 90%", "motion": "bends C₂H₁₀N₂ groups"}, {"frequency_cm-1": 381, "symmetry": "Au", "relative_intensity": 0, "raman_active": false, "kinetic_energy": "H 80%", "motion": "bends C₂H₁₀N₂ groups"}, {"frequency_cm-1": 420, "symmetry": "Au", "relative_intensity": 2, "raman_active": false, "kinetic_energy": "O 97%", "motion": "bends SO₄ groups"}, {"frequency_cm-1": 428, "symmetry": "Ag", "relative_intensity": null, "raman_active": true, "kinetic_energy": "O 98%", "motion": "bends SO₄ groups"}, {"frequency_cm-1": 436, "symmetry": "Ag", "relative_intensity": null, "raman_active": true, "kinetic_energy": "O 98%", "motion": "bends SO₄ groups"}, {"frequency_cm-1": 443, "symmetry": "Au", "relative_intensity": 0, "raman_active": false, "kinetic_energy": "O 97%", "motion": "bends SO₄ groups"}, {"frequency_cm-1": 465, "symmetry": "Ag", "relative_intensity": null, "raman_active": true, "kinetic_energy": "N 58%, H 25%, C 15%", "motion": "bends C₂H₁₀N₂ groups"}, {"frequency_cm-1": 473, "symmetry": "Au", "relative_intensity": 3, "raman_active": false, "kinetic_energy": "O 98%", "motion": "bends SO₄ groups"}, {"frequency_cm-1": 481, "symmetry": "Ag", "relative_intensity": null, "raman_active": true, "kinetic_energy": "O 98%", "motion": "bends SO₄ groups"}, {"frequency_cm-1": 489, "symmetry": "Ag", "relative_intensity": null, "raman_active": true, "kinetic_energy": "O 97%", "motion": "bends SO₄ groups"}, {"frequency_cm-1": 499, "symmetry": "Au", "relative_intensity": 0, "raman_active": false, "kinetic_energy": "O 96%", "motion": "bends SO₄ groups"}, {"frequency_cm-1": 583, "symmetry": "Ag", "relative_intensity": null, "raman_active": true, "kinetic_energy": "O 77%, S 22%", "motion": "bends SO₄ groups"}, {"frequency_cm-1": 584, "symmetry": "Au", "relative_intensity": 8, "raman_active": false, "kinetic_energy": "O 78%, S 22%", "motion": "bends SO₄ groups"}, {"frequency_cm-1": 594, "symmetry": "Au", "relative_intensity": 12, "raman_active": false, "kinetic_energy": "O 77%, S 23%", "motion": "bends SO₄ groups"}, {"frequency_cm-1": 597, "symmetry": "Ag", "relative_intensity": null, "raman_active": true, "kinetic_energy": "O 78%, S 21%", "motion": "bends SO₄ groups"}, {"frequency_cm-1": 600, "symmetry": "Au", "relative_intensity": 4, "raman_active": false, "kinetic_energy": "O 79%, S 21%", "motion": "bends SO₄ groups"}, {"frequency_cm-1": 600, "symmetry": "Ag", "relative_intensity": null, "raman_active": true, "kinetic_energy": "O 77%, S 23%", "motion": "bends SO₄ groups"}, {"frequency_cm-1": 605, "symmetry": "Au", "relative_intensity": 5, "raman_active": false, "kinetic_energy": "O 79%, S 20%", "motion": "bends SO₄ groups"}, {"frequency_cm-1": 615, "symmetry": "Ag", "relative_intensity": null, "raman_active": true, "kinetic_energy": "O 80%, S 19%", "motion": "bends SO₄ groups"}, {"frequency_cm-1": 646, "symmetry": "Au", "relative_intensity": 23, "raman_active": false, "kinetic_energy": "O 74%, S 26%", "motion": "bends SO₄ groups"}, {"frequency_cm-1": 653, "symmetry": "Ag", "relative_intensity": null, "raman_active": true, "kinetic_energy": "O 76%, S 24%", "motion": "bends SO₄ groups"}, {"frequency_cm-1": 661, "symmetry": "Ag", "relative_intensity": null, "raman_active": true, "kinetic_energy": "O 77%, S 22%", "motion": "bends SO₄ groups"}, {"frequency_cm-1": 665, "symmetry": "Au", "relative_intensity": 3, "raman_active": false, "kinetic_energy": "O 76%, S 24%", "motion": "bends SO₄ groups"}, {"frequency_cm-1": 779, "symmetry": "Au", "relative_intensity": 3, "raman_active": false, "kinetic_energy": "H 91%", "motion": "bends C₂H₁₀N₂ groups"}, {"frequency_cm-1": 921, "symmetry": "Ag", "relative_intensity": null, "raman_active": true, "kinetic_energy": "C 46%, H 42%"}, {"frequency_cm-1": 951, "symmetry": "Ag", "relative_intensity": null, "raman_active": true, "kinetic_energy": "H 84%", "motion": "bends C₂H₁₀N₂ groups"}, {"frequency_cm-1": 967, "symmetry": "Au", "relative_intensity": 77, "raman_active": false, "kinetic_energy": "O 66%, S 34%", "motion": "stretches S–O antisymmetrically"}, {"frequency_cm-1": 972, "symmetry": "Au", "relative_intensity": 44, "raman_active": false, "kinetic_energy": "O 83%, S 16%", "motion": "stretches S–O"}, {"frequency_cm-1": 981, "symmetry": "Ag", "relative_intensity": null, "raman_active": true, "kinetic_energy": "O 94%", "motion": "stretches S–O"}, {"frequency_cm-1": 992, "symmetry": "Au", "relative_intensity": 11, "raman_active": false, "kinetic_energy": "O 96%", "motion": "stretches S–O symmetrically"}, {"frequency_cm-1": 992, "symmetry": "Ag", "relative_intensity": null, "raman_active": true, "kinetic_energy": "O 72%, S 27%", "motion": "stretches S–O"}, {"frequency_cm-1": 1000, "symmetry": "Ag", "relative_intensity": null, "raman_active": true, "kinetic_energy": "O 82%, S 17%", "motion": "stretches S–O"}, {"frequency_cm-1": 1021, "symmetry": "Au", "relative_intensity": 10, "raman_active": false, "kinetic_energy": "C 41%, N 32%", "motion": "stretches C–N"}, {"frequency_cm-1": 1038, "symmetry": "Au", "relative_intensity": 31, "raman_active": false, "kinetic_energy": "O 46%, S 35%", "motion": "stretches S–O antisymmetrically"}, {"frequency_cm-1": 1053, "symmetry": "Au", "relative_intensity": 2, "raman_active": false, "kinetic_energy": "H 92%", "motion": "bends C₂H₁₀N₂ groups"}, {"frequency_cm-1": 1059, "symmetry": "Ag", "relative_intensity": null, "raman_active": true, "kinetic_energy": "O 55%, S 38%", "motion": "stretches S–O antisymmetrically"}, {"frequency_cm-1": 1070, "symmetry": "Ag", "relative_intensity": null, "raman_active": true, "kinetic_energy": "C 49%, H 23%, N 21%", "motion": "stretches C–N"}, {"frequency_cm-1": 1081, "symmetry": "Au", "relative_intensity": 99, "raman_active": false, "kinetic_energy": "H 49%, O 29%, S 16%", "motion": "bends C₂H₁₀N₂ groups"}, {"frequency_cm-1": 1101, "symmetry": "Ag", "relative_intensity": null, "raman_active": true, "kinetic_energy": "O 58%, S 41%", "motion": "stretches S–O antisymmetrically"}, {"frequency_cm-1": 1101, "symmetry": "Au", "relative_intensity": 89, "raman_active": false, "kinetic_energy": "O 36%, H 35%, S 25%", "motion": "stretches S–O antisymmetrically"}, {"frequency_cm-1": 1111, "symmetry": "Ag", "relative_intensity": null, "raman_active": true, "kinetic_energy": "O 60%, S 40%", "motion": "stretches S–O antisymmetrically"}, {"frequency_cm-1": 1113, "symmetry": "Au", "relative_intensity": 8, "raman_active": false, "kinetic_energy": "O 59%, S 38%", "motion": "stretches S–O antisymmetrically"}, {"frequency_cm-1": 1210, "symmetry": "Ag", "relative_intensity": null, "raman_active": true, "kinetic_energy": "O 47%, S 35%", "motion": "stretches S–O antisymmetrically"}, {"frequency_cm-1": 1213, "symmetry": "Au", "relative_intensity": 53, "raman_active": false, "kinetic_energy": "O 55%, S 42%", "motion": "stretches S–O antisymmetrically"}, {"frequency_cm-1": 1235, "symmetry": "Au", "relative_intensity": 74, "raman_active": false, "kinetic_energy": "O 55%, S 43%", "motion": "stretches S–O antisymmetrically"}, {"frequency_cm-1": 1243, "symmetry": "Ag", "relative_intensity": null, "raman_active": true, "kinetic_energy": "H 50%, C 22%", "motion": "bends C₂H₁₀N₂ groups"}, {"frequency_cm-1": 1260, "symmetry": "Ag", "relative_intensity": null, "raman_active": true, "kinetic_energy": "H 54%, C 27%", "motion": "bends C₂H₁₀N₂ groups"}, {"frequency_cm-1": 1293, "symmetry": "Ag", "relative_intensity": null, "raman_active": true, "kinetic_energy": "O 47%, S 39%", "motion": "stretches S–O antisymmetrically"}, {"frequency_cm-1": 1375, "symmetry": "Ag", "relative_intensity": null, "raman_active": true, "kinetic_energy": "H 91%", "motion": "bends C₂H₁₀N₂ groups"}, {"frequency_cm-1": 1376, "symmetry": "Au", "relative_intensity": 0, "raman_active": false, "kinetic_energy": "H 80%", "motion": "bends C₂H₁₀N₂ groups"}, {"frequency_cm-1": 1392, "symmetry": "Au", "relative_intensity": 0, "raman_active": false, "kinetic_energy": "H 75%, C 19%", "motion": "bends C₂H₁₀N₂ groups"}, {"frequency_cm-1": 1451, "symmetry": "Ag", "relative_intensity": null, "raman_active": true, "kinetic_energy": "H 68%, C 29%", "motion": "bends C₂H₁₀N₂ groups"}, {"frequency_cm-1": 1487, "symmetry": "Ag", "relative_intensity": null, "raman_active": true, "kinetic_energy": "H 91%", "motion": "bends C₂H₁₀N₂ groups"}, {"frequency_cm-1": 1493, "symmetry": "Au", "relative_intensity": 2, "raman_active": false, "kinetic_energy": "H 93%", "motion": "bends C₂H₁₀N₂ groups"}, {"frequency_cm-1": 1539, "symmetry": "Au", "relative_intensity": 11, "raman_active": false, "kinetic_energy": "H 87%", "motion": "bends C₂H₁₀N₂ groups"}, {"frequency_cm-1": 1544, "symmetry": "Ag", "relative_intensity": null, "raman_active": true, "kinetic_energy": "H 88%", "motion": "bends C₂H₁₀N₂ groups"}, {"frequency_cm-1": 1620, "symmetry": "Ag", "relative_intensity": null, "raman_active": true, "kinetic_energy": "H 96%", "motion": "bends C₂H₁₀N₂ groups"}, {"frequency_cm-1": 1637, "symmetry": "Au", "relative_intensity": 6, "raman_active": false, "kinetic_energy": "H 96%", "motion": "bends C₂H₁₀N₂ groups"}, {"frequency_cm-1": 1671, "symmetry": "Ag", "relative_intensity": null, "raman_active": true, "kinetic_energy": "H 96%", "motion": "bends C₂H₁₀N₂ groups"}, {"frequency_cm-1": 1675, "symmetry": "Au", "relative_intensity": 10, "raman_active": false, "kinetic_energy": "H 97%", "motion": "bends C₂H₁₀N₂ groups"}, {"frequency_cm-1": 3079, "symmetry": "Ag", "relative_intensity": null, "raman_active": true, "kinetic_energy": "H 95%", "motion": "stretches C–H symmetrically"}, {"frequency_cm-1": 3093, "symmetry": "Au", "relative_intensity": 0, "raman_active": false, "kinetic_energy": "H 95%", "motion": "stretches C–H symmetrically"}, {"frequency_cm-1": 3135, "symmetry": "Ag", "relative_intensity": null, "raman_active": true, "kinetic_energy": "H 90%", "motion": "stretches C–H antisymmetrically"}, {"frequency_cm-1": 3156, "symmetry": "Au", "relative_intensity": 0, "raman_active": false, "kinetic_energy": "H 90%", "motion": "stretches C–H antisymmetrically"}, {"frequency_cm-1": 3198, "symmetry": "Au", "relative_intensity": 100, "raman_active": false, "kinetic_energy": "H 94%", "motion": "stretches N–H"}, {"frequency_cm-1": 3202, "symmetry": "Ag", "relative_intensity": null, "raman_active": true, "kinetic_energy": "H 94%", "motion": "stretches N–H"}, {"frequency_cm-1": 3302, "symmetry": "Au", "relative_intensity": 31, "raman_active": false, "kinetic_energy": "H 94%", "motion": "stretches N–H"}, {"frequency_cm-1": 3312, "symmetry": "Ag", "relative_intensity": null, "raman_active": true, "kinetic_energy": "H 94%", "motion": "stretches N–H"}, {"frequency_cm-1": 3351, "symmetry": "Ag", "relative_intensity": null, "raman_active": true, "kinetic_energy": "H 92%", "motion": "stretches N–H antisymmetrically"}, {"frequency_cm-1": 3352, "symmetry": "Au", "relative_intensity": 79, "raman_active": false, "kinetic_energy": "H 92%", "motion": "stretches N–H antisymmetrically"}]}, "structure": {"cell": {"a": 5.447, "b": 7.15, "c": 9.681, "alpha": 86.56, "beta": 82.7, "gamma": 80.14}, "sites": [["N", "2i", 0.2188, 0.2656, 0.0085], ["H", "2i", 0.0656, 0.4386, 0.8482], ["H", "2i", 0.0882, 0.1758, 0.0243], ["H", "2i", 0.2624, 0.5414, 0.9429], ["H", "2i", 0.2913, 0.276, 0.1009], ["H", "2i", 0.365, 0.2077, 0.9379], ["Nd", "2i", 0.2062, 0.2214, 0.4597], ["C", "2i", 0.1133, 0.456, 0.952], ["S", "2i", 0.2917, 0.8399, 0.7452], ["S", "2i", 0.2989, 0.7143, 0.3343], ["O", "2i", 0.1006, 0.7381, 0.7034], ["O", "2i", 0.1251, 0.5751, 0.386], ["O", "2i", 0.1547, 0.8974, 0.3935], ["O", "2i", 0.202, 0.9359, 0.8742], ["O", "2i", 0.3391, 0.7303, 0.1839], ["O", "2i", 0.3695, 0.9731, 0.6283], ["O", "2i", 0.4661, 0.3418, 0.6029], ["O", "2i", 0.4707, 0.2968, 0.2418]], "relaxed_in": "r²SCAN+rVV10", "starting_structure": "a measured one from the Crystallography Open Database"}, "ground_state": {"method": "r²SCAN+rVV10", "program": "our DFT code", "energy_above_hull_meV_per_atom": 50, "magnetic_order_without_4f_moments": "none"}, "notes_on_the_results": {"notes": ["The second strongest line, at 1081 cm⁻¹, is 99% as strong as the strongest, so a small error could make them change places.", "The Born charges, as means over directions and each element's atoms, are −0.62 for N, 0.34 for H, 4.01 for Nd, 0.34 for C, 3.66 for S and −1.59 for O. A line's dipole needn't follow from the mean Born charges, since their principal values run from −0.01 to 1.19 for H and from −2.90 to −0.86 for O."]}, "run_times": {"this_property": ["Our DFT code, r²SCAN+rVV10 finite-difference Γ-point phonons with their ground state (36 atoms, 30 k-points): 82 min on 16 vCPUs (Intel Xeon).", "Our DFT code, r²SCAN DFPT permittivity and Born charges with their ground state (36 atoms, 30 k-points): 4.7 min on 16 vCPUs (Intel Xeon).", "Together these used 23 vCPU-hours."]}}